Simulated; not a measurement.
{"formula": "Sr3LaRh8", "space_group": "R3m", "property": "relaxed structure and formation energy", "method": {"name": "r²SCAN", "program": "dft", "known_error": "On alloys and other crystals with few anions or none in our tests, it missed measured formation enthalpies by 0.05 eV per atom and volumes by 1.5% on average. Its competing phases and elements may have used any of our builds. Put on one zero, their energies agreed within 0.13 meV per atom in nine of ten, but about one magnetic run in fifty ended in another state."}, "notes": ["A learned potential took the relaxation's first steps, and DFT finished it. No distortion of lower symmetry was looked for, except any that an order of spins or orbitals brings, so the crystal may be unstable against one.", "The hull is built from a list of measured and predicted phases of these elements, in the same method. Most of those were relaxed by a learned potential and then loosely by DFT, which in a few left the potential's cell as it was.", "In our tests the cohesive energies of 22 transition metals missed by 0.4 eV per atom on average, and a compound carries its elements' errors in proportion.", "The states at the Fermi level are averaged over about 0.1 eV.", "A label such as Sr1 counts that element's sites, in the structure's order.", "The formation energy is relative to fcc Sr (ferromagnetic in r²SCAN, unlike the real metal; the moments lower that metal by about 8 meV per Sr atom), double hcp La and fcc Rh.", "Our list of phases has no other structure of this formula, so none was compared."], "structure": {"cell": {"a": 5.438, "c": 26.561}, "sites": [["Sr", "3a", 0, 0, 0], ["Sr", "3a", 0, 0, 0.1241], ["Sr", "3a", 0, 0, 0.4971], ["La", "3a", 0, 0, 0.6234], ["Rh", "3a", 0, 0, 0.3111], ["Rh", "3a", 0, 0, 0.8111], ["Rh", "9b", 0.1661, 0.8339, 0.8953], ["Rh", "9b", 0.1675, 0.8325, 0.3935]], "relaxed_in": "r²SCAN", "before_relaxation": {"source": "a calculated one from the Alexandria database", "space_group": "R3m", "cell": {"a": 5.471, "c": 26.902}, "sites": [["Sr", "3a", 0, 0, 0], ["Sr", "3a", 0, 0, 0.1238], ["Sr", "3a", 0, 0, 0.4971], ["La", "3a", 0, 0, 0.6233], ["Rh", "3a", 0, 0, 0.3111], ["Rh", "3a", 0, 0, 0.8111], ["Rh", "9b", 0.1659, 0.8341, 0.8954], ["Rh", "9b", 0.1677, 0.8323, 0.3933]]}}, "values": {"formation_energy_eV_per_atom": -0.393, "energy_above_hull_meV_per_atom": 2, "cohesive_energy_eV_per_atom": 4.8, "band_gap_eV": 0.0, "states_at_fermi_level_per_eV_per_atom": 0.99, "unenhanced_sommerfeld_coefficient_mJ_per_K2_per_mol_of_atoms": 2.33, "density_g_per_cm3": 8.97, "volume_Å3_per_atom": 18.89, "magnetic_order": "none", "dimensions_of_bonding": 3, "is_polar": true, "nearest_neighbours_Å": {"Rh–Rh": 2.7, "Sr–Rh": 3.15, "La–Rh": 3.16}, "neighbours": {"Sr1": "12 Rh (6 at 3.15 and 6 at 3.19 Å), 1 Sr at 3.30 Å and 3 La at 3.34 Å", "Sr2": "12 Rh (6 at 3.19 and 6 at 3.21 Å) and 4 Sr (1 at 3.30 and 3 at 3.31 Å)", "Sr3": "12 Rh (3 at 3.17, 3 at 3.18 and 6 at 3.22 Å), 3 Sr at 3.31 Å and 1 La at 3.35 Å", "La": "12 Rh (3 at 3.16, 6 at 3.17 and 3 at 3.19 Å) and 4 Sr (3 at 3.34 and 1 at 3.35 Å)", "Rh1": "6 Rh at 2.70 Å, 3 La at 3.19 Å and 3 Sr at 3.19 Å [icosahedron]", "Rh2": "6 Rh at 2.73 Å and 6 Sr (3 at 3.18 and 3 at 3.19 Å) [icosahedron]", "Rh3": "6 Rh (1 at 2.70, 2 at 2.71 and 3 at 2.73 Å), 2 La at 3.17 Å and 4 Sr (2 at 3.19 and 2 at 3.22 Å) [icosahedron]", "Rh4": "6 Rh (1 at 2.70, 2 at 2.71 and 3 at 2.73 Å), 5 Sr (2 at 3.15, 1 at 3.17 and 2 at 3.21 Å) and 1 La at 3.16 Å [icosahedron]"}, "lowest_mixture_of_other_formulas": [{"formula": "SrRh2", "space_group": "Fd-3m", "share_of_atoms": 0.5, "formation_energy_eV_per_atom": -0.278, "structure_is_from": "the Materials Project"}, {"formula": "SrLaRh4", "space_group": "F-43m", "share_of_atoms": 0.5, "formation_energy_eV_per_atom": -0.512, "structure_is_from": "Alexandria"}], "energy_above_that_mixture_meV_per_atom": 2}, "notes_on_the_results": {"notes": ["The relaxed crystal is itself among the listed phases, one from Alexandria.", "No lower state came from starting with parallel or opposed spins."]}, "run_times": {"relaxation_and_ground_state": ["The learned potential PET-MAD, first guess at the structure, which DFT may not use (12 atoms): 11 s on 4 vCPUs (Intel Xeon).", "r²SCAN single point, 19 runs (12 atoms): from 21 s (196 k-points, light settings) to 57 s (196 k-points, spin-polarised, light settings) on 4 vCPUs (AMD EPYC), summing to 14 min.", "r²SCAN single point, 2 runs (12 atoms, 196 k-points, spin-polarised, light settings): 22 to 59 s each on 16 vCPUs.", "r²SCAN relaxation (12 atoms, 196 k-points, 4 steps): 11 s on 16 vCPUs (AMD EPYC).", "r²SCAN single point with band energies (12 atoms, 196 k-points, bands at 98 k-points): 19 s on 16 vCPUs (AMD EPYC).", "Together these used 86 vCPU-minutes."]}}